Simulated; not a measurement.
{"defect": "a dangling bond on C, backed by three C (a C on a Si site of the top layer)", "passivant": "Cl", "place": "1.1 Å into the 4H-SiC from interface 1, the Si face, (0001), of 4H-SiC under SiO₂", "stack": "SiO₂ on the polar faces of 4H-SiC (model 4)", "series": ["one dangling bond's passivants (at H183, a dangling bond on C, backed by three C (a C on a Si site of the top layer)) in a stack of SiO₂ on the polar faces of 4H-SiC (model 4), by the passivant"], "model": "The clean cell has 280 atoms and is 11.1 × 11.1 Å in the plane. It repeats 15 Å of 4H-SiC and 11 Å of amorphous SiO₂, with no vacuum. In the plane the 4H-SiC has r²SCAN's lattice constant (a = 3.078 Å). The film is one small, fully bonded network of about 2.3 g/cm³, which stands in for the glass. Interface 1 has 11 Si–O bonds to the film, with one C adatom on a hollow between three Si (the H3 site) and one C atom on a Si site of the top plane. Interface 2 has six C–Si and three C–O bonds to the film. The cell is one of 48 networks that were annealed by switching bonds under a model of springs, with eight H atoms on chosen sorts of site. The learned potential PET-MAD relaxed the lowest, and r²SCAN chose among eight for a low energy, a clean gap, a small field in the channel and a usual density. The cell was aged until 47 anneals and pushes with PET-MAD proposed nothing that r²SCAN put 0.01 eV lower. r²SCAN then relaxed its atoms and its period. A real interface has many local structures, and this is only one.", "method": "Plane-wave PAW DFT in our DFT code, with waves that fade out about a cutoff of 510 eV and end at 561, the one k-point (¼, ¼, ¼) and 0.01 eV of Gaussian smearing. The meta-GGA r²SCAN and the screened hybrid HSE06 each relaxed all the atoms, at a fixed lattice. The learned potential PET-MAD, which knows no charge, relaxed 11 starts of the bare defect and 40 with the passivant, and proposed their forms. Rough neutral single points, and then the relaxed states' orbitals, suggested which charges could be stable with the Fermi level between about -1.6 and 4.7 eV on HSE06's scale below. No charge past ±4 was tried, nor past ±2 in a cell that differs from the clean one only by an O atom or an added H. r²SCAN relaxed the likeliest forms, and any that were built by rule, with the charge +1, 0 or −1 when bare and +2, +1 or 0 with the passivant. In each charge that the passivated one held, it also relaxed any new form among the lowest two that another learned potential found from those forms and 32 or more distortions. For the passivated defect that search had two rounds, whose starts and forms are counted together, repeats included. The second had more and other distortions, and handed up to twice as many forms to r²SCAN. HSE06 relaxed the lowest of them, and further starts. Each charge's lowest state was then solved again with a free spin and a search for lower electronic states. A charge counts only if it stays at the defect, and its periodic images are removed by this study's own solution of Komsa and Pasquarello's model for layered dielectrics. The single points are only of the charges that HSE06 holds. So small a cell can't show a shallow level. A layer's band edges are calculated apart, in the same functional on a k-mesh, and lined up by the potential at its inner atoms. They are the bulk material's, and lack a thin layer's confinement, though a monolayer's are those of the lone sheet. A crystal's have r²SCAN's shift from spin–orbit coupling, which nothing else has, and a glass's lie in the tails of its bands. No energy has vibrations or temperature.", "known_errors": "Against 10 measured activation energies of H₂'s reaction with dangling bonds and of the H's loss, with zero-point terms, HSE06 was 0.35 eV off on average (16% of their size). That missed our marks, but beat predicting no change between like cases. The others' mean misses were: HISS 0.36 eV (17%), r²SCAN 0.39 eV (18%). At the Si and Ge of a channel, its barriers counted from H₂ in the gas were on average 0.33 eV too low (21%), and its energies to free an H atom 0.48 eV too high (18%). Some of the measured barriers count from H₂ dissolved in the oxide, which could move that first error by 0.1 eV (6%) either way. Those are all in Si, SiGe, SiC or SiO₂, and no other material's, passivant's or step's energy was checked. r²SCAN's anharmonic X–H stretches were on average 2.6% from 12 measured ones, some of them on free surfaces. That failed our check, as it did no better between like cases than predicting no change. Against 10 measured levels of dangling bonds at Si and SiC under SiO₂, HSE06 was 0.58 eV off on average (28% of the gap). That failed our check, as it did no better between like cases than predicting no change. On Si its +1/0 levels were on average 0.31 eV too low (28%), and its 0/−1 levels 0.13 eV too high (12%). On SiC those of a C adatom over a second-layer C, which may not be the measured centre, were 2.01 eV too high (62%). On the hollow site, which was tried afterwards, its +1/0 level was 0.43 eV too low (13%), and its 0/−1 level 0.92 eV too high (28%). Against 46 measured levels of main-group defects in bulk crystals, placed in the middle of such stacks' channels, HSE06 gave a value for 43, and was 0.13 eV off on average (7% of the gap). That missed our marks, but beat predicting no change between like cases. Against 24 measured levels of transition metals placed likewise, HSE06 was 0.18 eV off on average (13% of the gap). That passed our check. Against 9 measured levels in insulators, which are less surely assigned, HSE06 gave a value for 7, and was 0.54 eV off on average (8% of the insulator's calculated gap), mostly too low. That missed our marks, but beat predicting no change between like cases. Against 36 measured valence offsets at insulators, HSE06 was 0.73 eV off on average (36% of their size), mostly too low. That missed our marks, but beat predicting no change between like cases. HSE06's isotropic hyperfine couplings were a median of 22% from 9 measured ones. That missed our marks, but beat predicting no change between like cases. This stack's HSE06 barrier for holes from 4H-SiC into amorphous SiO₂, at its (0001) face, is 0.30 eV (11%) under the median of 4 laboratories' measurements, which span 1.1 eV. This stack's HSE06 barrier for electrons from the valence edge of 4H-SiC into amorphous SiO₂, at its (0001) face, is 1.05 eV (18%) under one laboratory's measurement. A 4×4 k-mesh moved r²SCAN's formation energies of seven defects by up to 0.03 eV (about 1%) in a stack on Si that is 12 Å wide, and a Si vacancy's by 0.18 eV (about 5%) in one of 11 Å. The search for forms had one round unless the method says two, and it can miss a lower one, above all in a glass. After one round, a harder search put some charge over 0.1 eV lower in r²SCAN in 18 of 70 random defects, by 0.55 eV on average (19% of those formation energies) and up to 1.3. After two, a third round did so in 8 of 50 others, by 0.47 eV on average (23% of those formation energies) and up to 1.0. A state with fewer than two unpaired electrons had our DFT code's light search for lower electronic states, and its standard one lowered none of 180 such states. In 139 defects, VASP's r²SCAN levels on the same structures differed by 0.02 eV on average (0.8% of the first layer's HSE06 gap). In 73 cases drawn at random, a wider search from another seed found a passivated form over 0.1 eV lower in r²SCAN for 21, by up to 3.44 eV (74% of its binding energy). In 69 cases, VASP's r²SCAN binding energy on the same structures differed by 0.03 eV on average (0.5%).", "notes": ["The stack was built round an H atom at this site, so a larger passivant may have less room than one that was there as the insulator grew.", "In each charge the search preferred forms in which the passivant stays as a cap on that atom. One with other bonds can be lower.", "Bare: At a level outside the gap of 4H-SiC, one of the two charges would in time give its carrier to those bands. It stays at the defect here, since this thin cell's gap is wider or its own atoms hold it.", "With the passivant: Other charges were tried only in r²SCAN, which gave none that HSE06 took up. This cell can't show a shallow level.", "With the passivant: In charge 0 it lies 0.0 Å into the 4H-SiC from interface 1, the Si face, (0001), of 4H-SiC under SiO₂."], "conventions": "Edges, levels and orbitals count from each functional's own valence edge of 4H-SiC, where that layer comes nearest to the bare defect. A built-in field makes that edge vary with depth, which moves any energy that changes the charge. A binding energy is what it takes to remove the passivant, and a reaction energy is negative where passivation gives energy off. An energy at an edge or at mid-gap has the Fermi level there in 4H-SiC, and each defect in its lowest held charge. Atoms keep their numbers in the clean stack, added ones follow those, and z runs across the layers. Each near atom is at its periodic image nearest the defect, so a bond may cross the cell's edge. An IAO charge is an atom's charge in our DFT code's intrinsic atomic orbitals.", "band_edges_eV": {"HSE06": {"4H-SiC": {"valence": 0.0, "conduction": 3.13}, "amorphous SiO₂": {"valence": -2.52, "conduction": 4.95}}, "HISS": {"4H-SiC": {"valence": 0.0, "conduction": 3.67}, "amorphous SiO₂": {"valence": -2.87, "conduction": 5.67}}, "TASK": {"4H-SiC": {"valence": 0.0, "conduction": 2.96}, "amorphous SiO₂": {"valence": -2.3, "conduction": 6.19}}, "r²SCAN": {"4H-SiC": {"valence": 0.0, "conduction": 2.6}, "amorphous SiO₂": {"valence": -2.1, "conduction": 4.26}}, "G₀W₀ from HSE06, in the bulk crystal, on HSE06's scale, with no like correction to the defect's levels": {"known_error": "G₀W₀'s edges aren't shown to be better than the hybrids'. It has no vertex terms or vibrations, its gap of Si is 1.41 eV, or 26% over the 1.12 measured at room temperature, and a start from r²SCAN made seven crystals' gaps 6 to 15% narrower.", "4H-SiC": {"valence": -0.68, "conduction": 3.01}}}, "binding_energy_eV": {"against a free Cl atom": {"with both in charge 0": {"HSE06": 2.4, "HISS": 2.42, "r²SCAN": 2.56}, "at the valence edge": {"HSE06": 0.92, "HISS": 0.76, "r²SCAN": 1.51}, "at mid-gap": {"HSE06": 2.4, "HISS": 2.42, "r²SCAN": 2.56}, "at the conduction edge": {"HSE06": 2.4, "HISS": 2.42, "r²SCAN": 2.56}}}, "reaction_energy_at_mid-gap_eV": {"exchanging atoms with Cl₂ molecules": {"HSE06": -1.09, "HISS": -1.21, "r²SCAN": -1.26}, "from HCl, giving off 1/2 H₂": {"HSE06": -0.11, "HISS": -0.2, "r²SCAN": -0.3}}, "effect on the gap of 4H-SiC": {"bare, it has a deep level in the gap; with the passivant, it is neutral across the gap": ["HSE06", "HISS", "r²SCAN"]}, "lowest_held_charges_as_the_Fermi_level_rises_through_that_gap": {"bare": {"HSE06": ["+1", "0"], "HISS": ["+1", "0"], "TASK": ["+1", "0"], "r²SCAN": ["+1", "0"]}, "passivated": {"HSE06": ["0"], "HISS": ["0"], "r²SCAN": ["0"]}}, "charge_transition_levels_eV": {"bare": {"+1/0": {"HSE06": 1.48, "HISS": 1.66, "TASK": 1.17, "r²SCAN": 1.05}, "0/−1": {"HSE06": 3.35, "HISS": 3.95, "TASK": 3.08, "r²SCAN": 2.87}}, "passivated": "No deep level was found."}, "agreement_of_the_functionals": {"spread_of_the_binding_energy_at_mid-gap": "0.16 eV, or 7% of HSE06's binding energy", "all_give_the_reaction_with_the_elements_one_sign": true, "all_give_one_effect_on_the_gap": true}, "bare_at_mid-gap_in_HSE06": [{"charge": "0", "net_spin_moment_mu_B": 1, "atoms": [{"atom": "C169", "bonds_angstrom": {"C153": 1.575, "C152": 1.575, "C155": 1.578}, "bond_angles_degrees": [117.2, 117.7, 117.8], "iao_charge": 0.01, "iao_charge_in_the_clean_stack": -0.1}], "largest_move_of_a_host_atom_angstrom": {"within 5 Å": 0.17, "beyond": 0.01}, "hirshfeld_spins": {"C169": 0.57}, "hyperfine_couplings_MHz": [{"atom": "C169", "isotope": "C-13", "isotropic": 177.4, "principal_values": [105.4, 105.4, 321.3]}, {"atom": "Si137", "isotope": "Si-29", "isotropic": -73.7, "principal_values": [-85.5, -68.0, -67.5]}, {"atom": "Si140", "isotope": "Si-29", "isotropic": -73.6, "principal_values": [-85.3, -68.1, -67.5]}, {"atom": "C153", "isotope": "C-13", "isotropic": -19.7, "principal_values": [-21.7, -20.1, -17.3]}], "localised_orbitals": [{"eV": 1.12, "spin": "up", "filling": 1.0, "share_on_the_near_atoms": 0.83, "largest_shares": {"C169": 0.44}}], "included_correction_for_periodic_images_eV": 0.0}], "passivated_in_HSE06": [{"charge": "0", "net_spin_moment_mu_B": 0, "atoms": [{"atom": "Cl281", "bonds_angstrom": {"C169": 1.794}, "iao_charge": -0.03}, {"atom": "C169", "bonds_angstrom": {"C152": 1.628, "C153": 1.635, "C155": 1.638, "Cl281": 1.794}, "bond_angles_degrees": [103.1, 104.3, 106.7, 113.4, 113.5, 114.4], "iao_charge": 0.09, "iao_charge_in_the_clean_stack": -0.1}], "new_bonds_angstrom": {"C169–Cl281": 1.79}, "largest_move_of_a_host_atom_angstrom": {"within 5 Å": 0.22, "beyond": 0.1}, "included_correction_for_periodic_images_eV": 0.0, "near_atoms_angstrom": {"Cl281": [0.01, -0.03, 0.9], "C169": [0.0, 0.03, -0.9], "C152": [-0.38, -1.49, -1.32], "C155": [1.52, 0.49, -1.29], "C153": [-1.14, 1.13, -1.32], "Si177": [0.83, -2.88, -0.68], "Si172": [2.95, -0.66, -0.62], "Si166": [-2.13, -2.1, -0.79], "Si167": [-2.94, 0.75, -0.69], "Si173": [2.04, 2.26, -0.76], "Si170": [-0.84, 2.94, -0.76], "O225": [-3.0, 0.5, 0.95], "O233": [1.92, 2.42, 0.86], "O280": [1.88, 0.45, 3.05], "Si137": [-0.42, -1.65, -3.23], "Si140": [1.69, 0.53, -3.21], "Si138": [-1.26, 1.26, -3.24], "O249": [-0.55, 1.64, 3.31], "C124": [0.01, 0.05, -3.88]}}], "charges_tried_and_not_held_with_the_passivant": {"r²SCAN": {"+2": "a hole lay in the stack's own filled states, wholly or in part", "+1": "a hole lay in the stack's own filled states, wholly or in part"}}, "run_times": ["r²SCAN relaxation in our DFT code, 8 runs (279 to 280 atoms): 35 to 408 s each on 16 vCPUs (AMD EPYC, Intel Xeon).", "search of the defect's forms with the learned potential PET-MAD, 3 runs (279 to 280 atoms): 227 to 343 s each on 16 vCPUs (AMD EPYC, Intel Xeon).", "r²SCAN single point with a search for lower states in our DFT code, 5 runs (279 to 280 atoms): 97 to 285 s each on 16 vCPUs (AMD EPYC, Intel Xeon).", "r²SCAN rough single points on the proposed forms in our DFT code, 3 runs (279 to 280 atoms): 65 to 132 s each on 16 vCPUs (Intel Xeon, Intel Xeon 6975P-C).", "HSE06 relaxation in our DFT code, 2 runs (280 atoms): 266 to 623 s each on 16 vCPUs (AMD EPYC, Intel Xeon).", "HSE06 single point with a search for lower states in our DFT code, 4 runs (279 to 280 atoms): 32 to 41 s each on one H200.", "HSE06 relaxation in our DFT code, 3 runs (279 atoms): 14 to 23 s each on one H200.", "HISS single point with a search for lower states in our DFT code, 4 runs (279 to 280 atoms): 43 to 75 s each on one H200.", "TASK single point with a search for lower states in our DFT code, 4 runs (279 to 280 atoms): 117 to 280 s each on 16 vCPUs (AMD EPYC, Intel Xeon).", "relaxations with a learned potential, and not DFT, 2 runs (280 atoms): 6 to 12 s each on one shared H100.", "HSE06 single point with a search for lower states in our DFT code (280 atoms): 431 s on 32 vCPUs (AMD EPYC).", "HISS single point with a search for lower states in our DFT code (280 atoms): 47 s on one H100."]}